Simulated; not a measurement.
{"title": "HBr splitting its H–Br bond, from starts over Ta and NH, on bare cubic TaN(100), distorted (after 1 HBr)", "sort": "an anion's further protonation", "process": "chemical etching, by neutral molecules or atoms in a vacuum, with no ions, light or solvent", "equation": "*NH + HBr(g) → Br (on 1 Ta) + *NH–H", "notation": "A star marks an atom that is bound to the rest of the solid, a dot a dangling bond, and (g) one molecule or atom in the gas. A cation is written with every halogen that touches it, shared ones included, and without its other anions, so that isn't its valence.", "surface": "bare cubic TaN(100), distorted. The surface had already been through *Ta + *N + HBr(g) → *Ta–Br + *N–H. Each earlier step gave the lowest such product that a search found, whatever its barrier.", "molecules": ["HBr, hydrogen bromide"], "series": [{"series": "A molecule parts over two of the surface's atoms (the etchant: HBr; the proton's relay: none; the earlier steps: 1 × HBr on one anion; the atoms to which its halves are drawn: a cation and NH)", "what_changes": "the surface and its site", "here": "bare cubic TaN(100), distorted; Ta and NH"}, {"series": "A molecule parts over two of the surface's atoms (the etchant: HX; the proton's relay: none; the surface: bare cubic TaN(100), distorted; the earlier steps: 1 × HX on one N; the atoms to which its halves are drawn: Ta and NH)", "what_changes": "the halogen X", "here": "Br"}], "method": {"slab": "The slab was cut from the bulk crystal, with 3 atomic layers. The lowest is held at the bulk's places. The best arrangements from annealing with the learned potential PET-MAD-S were at most 0.01 eV lower in DFT. For this record DFT relaxed all but the 32 held atoms of the slab's 98 (Ta₄₈N₄₈HBr), in a periodic cell of 12.41 by 12.41 Å at 90° (1.54 nm²) that is 22.5 Å high.", "dft": "Plane-wave PAW DFT, with a cutoff of 510 eV (around which the plane waves fade out), a 3×3 mesh of k-points centred on Γ, Gaussian smearing of 0.2 eV and a dipole correction. Each gas is one molecule in a box, at the same cutoff. Structures were converged on r²SCAN+rVV10's own forces, to 0.03 eV/Å unless a doubt says otherwise, by our optimiser, in which a learned potential only chooses the next point. Each energy is then a single point with a search for lower electronic states, magnetic ones included. The values in rev-vdW-DF2 and RPBE are such single points on r²SCAN+rVV10's structures, and not those methods' own minima or saddles. RPBE has no dispersion term, so can put a state that dispersion binds, as it does a large adsorbed molecule, far too high.", "search": "Paths were searched with the potential PET-MAD (PET-MAD-S 1.6, learned from r²SCAN without spin), with D3(BJ) added. From 4 choices of reacting atoms it relaxed 336 poses with the bonds half made, tried to climb from 51 of them to saddles, and drove the bonds from 78 other starts, and found 1 path. One of the lowest paths was then tried in DFT. Each saddle has a negative curvature in DFT, and was followed down on both sides. A lower path, or another reaction altogether, may exist. Any barrier between the gas and the path's start wasn't searched for in DFT. Beside those counts, a second search from 38 new starts, with another learned potential, offered DFT no further path.", "zero_point_terms": "They are harmonic, from the vibrations of 12 atoms at and around the reacting bonds, with all the others held.", "warnings": "The optimiser's points go through the program's interface for dynamics, which can warn of a trajectory's energy whenever the search jumps to an unrelated structure. A real change of electronic state at a given structure shows against its single point, and is then listed as a doubt."}, "known_errors": ["This sort of step hasn't been checked against measurements. Where 17 saddles from the same search were set against experiments, mostly for small molecules on silicon and metals, r²SCAN+rVV10's energy from the gas was off by 0.38 eV on average (70% of their mean size), and too low in 16. In a related check of 14 measured bonds of H, O, Cl and I atoms to metals, r²SCAN+rVV10 overbound by a mean 12% (28% in the four with a halogen), where RPBE erred by 5%.", "In a random 44 steps with a whole barrier, a harder search from another seed moved that by a mean 0.04 eV (3%), and lowered no highest saddle by over 0.05 eV, but in two it found only a barrier 0.3 or 0.5 eV (5 or 48%) higher. Of eight with a partial or stray path, it lowered one by 1.05 eV (75% of those barriers' mean). Of 11 with no barrier, it gave a saddle in one. ", "Energies are electronic ones, extrapolated to no smearing, with no zero-point, thermal or entropy terms and no spin–orbit coupling. They hold for this slab and coverage, and the slab's size wasn't varied for this case.", "A surface that earlier steps prepared may not be in its lowest form. "], "doubts": ["Real cubic TaN has vacancies. This perfect, thin slab distorts, which lifts one top N in four and lowers the energy by about 0.17 eV for each top Ta. That pattern is this cell's, not a measured one, and an adsorbate can change it.", "Some of these results are doubtful; see the notes after them."], "reacting_bonds": {"mechanism_searched": "The molecule's Br is drawn towards Ta, but may end elsewhere. Its H goes to NH.", "site_and_mechanism": "over two bonded atoms", "bonds_to_form": ["N85–H100"], "bonds_to_break": ["Br99–H100"], "pairs_that_the_search_drew_together": ["Ta70–Br99"], "bonds_free_to_break_or_stay": ["Ta70–N85"]}, "outcome": "One saddle was found on the path.", "values": [{"quantity": "barrier, for a later part of the step"}, {"quantity": "saddle's energy from the gas, for a later part of the step"}, {"quantity": "reverse barrier, for a part of the step"}, {"quantity": "reaction energy", "definition": "The energy of the path's end less that of the reactants apart. It's negative where the step releases energy. The product is the minimum in which this path ends, and may not be the lowest.", "eV": {"r²SCAN+rVV10": -2.56, "rev-vdW-DF2": -2.22, "RPBE": -1.76}, "agreement": "The slab's 2 methods with dispersion agree on the sign, and span 0.34 eV, or 13% of r²SCAN+rVV10's value. RPBE, without dispersion, has the same sign as r²SCAN+rVV10.", "zero_point_term_to_add_eV": {"r²SCAN+rVV10": 0.2}}], "notes": ["In rev-vdW-DF2 the atoms' moments differ much from r²SCAN+rVV10's in the surface before the step, the path's start, the saddle and the path's end.", "In RPBE the atoms' moments differ much from r²SCAN+rVV10's in the surface before the step, the path's start, the saddle and the path's end."], "states": {"about": "All of these are r²SCAN+rVV10's, unless a key names another method. An atom's number is its place in the cell, and a bonded neighbour is any atom within about 1.3 times the sum of the covalent radii, which at a saddle can be a mere contact. Energies count from the surface before the step, with any arriving gas far away. An imaginary wavenumber is from DFT's curvature along a direction that the optimiser's model gave, so its size is a lower limit. Stiff vibrations are the harmonic ones above 1300 cm⁻¹, of the atoms around the reacting bonds alone. Atoms' moments are Hirshfeld's. Where a molecule has no bound empty level, its LUMO is a state of its box. A d band's centre is taken from 10 eV below the Fermi level to 5 eV above. The dipole is the whole cell's, and is positive where its positive end is on top.", "in_order": [{"state": "the surface before the step", "is": "a minimum", "lengths_Å": {"Ta70–N85": 2.21}, "stiff_vibrations_per_cm": [3283], "bonded_neighbours_Å": {"Ta70": "N54 2.11, N86 2.17, N85 2.21, N81 2.22, N82 2.31", "N85": "H98 1.03, Ta70 2.21, Ta69 2.26, Ta74 2.28, Ta73 2.35"}, "bader_charges_e": {"Ta70": 1.81, "N85": -1.54}, "moments_muB": {"cell": -0.16, "Ta70": 0.0, "N85": 0.0}, "work_function_eV": 3.72, "d_band_centres_from_the_fermi_level_eV": {"Ta70": -0.04}, "cell's_moment_by_method_muB": {"r²SCAN+rVV10": 0.2, "rev-vdW-DF2": 0.0, "RPBE": 0.2}, "dipole_e_Å": 0.12}, {"state": "the arriving gas", "is": "a molecule of HBr", "lengths_Å": {"Br99–H100": 1.42}, "stiff_vibrations_per_cm": [2637], "bonded_neighbours_Å": {"Br99": "H100 1.42", "H100": "Br99 1.42"}, "bader_charges_e": {"Br99": -0.13, "H100": 0.13}, "homo_lumo_gap_eV": {"r²SCAN+rVV10": 6.8}}, {"state": "the path's start", "is": "a minimum", "energy_eV": -0.69, "lengths_Å": {"N85–H100": 4.41, "Br99–H100": 1.65, "Ta70–Br99": 6.3, "Ta70–N85": 2.02}, "stiff_vibrations_per_cm": [3451], "bonded_neighbours_Å": {"Ta70": "N85 2.02, N86 2.17, N54 2.27, N82 2.29, N81 2.30", "N85": "H98 1.02, Ta70 2.02, Ta69 2.03", "Br99": "H100 1.65, Ta78 2.78", "H100": "Br99 1.65, Br97 1.80"}, "bader_charges_e": {"Ta70": 1.9, "N85": -1.42, "Br99": -0.44, "H100": 0.28, "sum over the atoms from the gas": -0.15}, "moments_muB": {"cell": 0.21, "Ta70": 0.0, "N85": 0.0, "Br99": 0.0, "H100": 0.0}, "work_function_eV": 3.73, "dipole_e_Å": -0.01, "other_bonds_since_the_reactants": "Ta78–Br99 and Br97–H100 formed, and Ta73–N85 and Ta74–N85 parted"}, {"state": "the saddle", "is": "a saddle", "energy_eV": 0.01, "lengths_Å": {"N85–H100": 6.16, "Br99–H100": 1.43, "Ta70–Br99": 5.7, "Ta70–N85": 2.01}, "angles_deg": {"Br99–H100–N85": 54, "Ta70–N85–H100": 91}, "imaginary_wavenumber_per_cm": 28, "stiff_vibrations_per_cm": [2517, 3428], "bonded_neighbours_Å": {"Ta70": "N85 2.01, N86 2.15, N54 2.27, N81 2.30, N82 2.35", "N85": "H98 1.02, Ta70 2.01, Ta69 2.03", "Br99": "H100 1.43", "H100": "Br99 1.43"}, "bader_charges_e": {"Ta70": 1.87, "N85": -1.43, "Br99": -0.15, "H100": 0.12, "sum over the atoms from the gas": -0.03}, "moments_muB": {"cell": -0.4, "Ta70": 0.0, "N85": 0.0, "Br99": 0.0, "H100": 0.0}, "work_function_eV": 3.55, "dipole_e_Å": 0.18, "other_bonds_since_the_reactants": "Ta73–N85 and Ta74–N85 parted"}, {"state": "the path's end", "is": "a minimum", "energy_eV": -2.56, "lengths_Å": {"N85–H100": 1.02, "Br99–H100": 2.89, "Ta70–Br99": 3.93, "Ta70–N85": 2.18}, "stiff_vibrations_per_cm": [1534, 3358, 3452], "bonded_neighbours_Å": {"Ta70": "N86 2.17, N54 2.18, N85 2.18, N82 2.23, N81 2.30", "N85": "H98 1.02, H100 1.02, Ta70 2.18, Ta69 2.19", "Br99": "Ta66 2.59", "H100": "N85 1.02"}, "bader_charges_e": {"Ta70": 1.87, "N85": -1.37, "Br99": -0.65, "H100": 0.4, "sum over the atoms from the gas": -0.26}, "moments_muB": {"cell": 0.77, "Ta70": 0.04, "N85": 0.0, "Br99": 0.0, "H100": 0.0}, "work_function_eV": 4.04, "dipole_e_Å": -0.2, "other_bonds_since_the_reactants": "Ta66–Br99 formed, and Ta73–N85 and Ta74–N85 parted"}]}, "structures": {"about": "Positions in Å of the reacting groups and the atoms that hold them, with the vacuum along +z. The minima and saddles are r²SCAN+rVV10's. The slab is periodic in its plane, so two bonded atoms may be printed a cell apart.", "the path's start": "N54 7.79 7.90 8.14; Ta66 4.56 7.82 10.22; Ta69 7.81 4.77 10.40; Ta70 7.84 7.66 10.40; Ta78 14.00 7.76 10.29; N81 6.08 6.19 10.25; N82 6.22 9.28 10.39; N85 8.20 6.21 11.77; N86 9.28 9.27 10.60; Br97 11.22 4.87 12.93; H98 9.00 6.18 12.39; Br99 1.16 7.41 13.01; H100 0.05 6.19 12.94", "the saddle": "N54 7.78 7.89 8.15; Ta66 4.60 7.84 10.17; Ta69 7.81 4.74 10.41; Ta70 7.89 7.63 10.41; Ta78 14.01 7.77 10.23; N81 6.10 6.20 10.24; N82 6.22 9.29 10.36; N85 8.22 6.19 11.77; N86 9.30 9.25 10.59; Br97 11.08 4.64 12.89; H98 9.01 6.12 12.41; Br99 3.12 7.06 13.48; H100 3.05 7.66 14.77", "the path's end": "N54 7.79 7.89 8.14; Ta66 4.59 7.83 10.35; Ta69 7.76 4.71 10.32; Ta70 7.81 7.71 10.31; Ta78 14.01 7.80 10.24; N81 6.09 6.19 10.26; N82 6.26 9.32 10.33; N85 8.11 6.22 11.87; N86 9.30 9.27 10.62; Br97 11.01 4.75 12.86; H98 8.96 6.14 12.42; Br99 4.87 7.79 12.93; H100 7.31 6.28 12.51"}, "notes_on_the_results": {"doubts": ["One of the potential's lowest adsorbed complexes reacted as DFT relaxed it, by this step or another, so there may be a way with no barrier.", "By the path's start N85 has already moved by over 1 Å, with Ta73–N85 and Ta74–N85 parted. No saddle was located for that, and one may lie higher.", "At the saddle none of the step's own bonds is clearly forming or breaking: each is either well beyond a bond's length or little changed by the unstable mode, in which H100 moves most. So it's either a very loose saddle or that of another motion on the way, such as a group's turning. Values that rest on it are this path's, and a better path may lie lower.", "The program warned of the electronic state or energy of the saddle (unconfirmed state)."]}, "run_times": ["search for the lowest product with the learned potential PET-MAD and D3(BJ), 2 runs (98 to 100 atoms): 200 to 390 s each on 16 vCPUs (AMD EPYC, Intel Xeon).", "r²SCAN+rVV10 relaxation, with the learned potential PET-MAD choosing the steps (96 atoms): 304 s on 16 vCPUs (AMD EPYC).", "r²SCAN+rVV10 single point, with a search for lower electronic states (96 atoms): 5,437 s on 16 vCPUs (AMD EPYC).", "r²SCAN+rVV10 relaxation of a molecule in the DFT code, with the learned potential PET-MAD choosing the steps (2 atoms): 11 s on 8 vCPUs (AMD EPYC).", "r²SCAN+rVV10 single point of a molecule in the DFT code, with a search for lower electronic states (2 atoms): 13 s on 8 vCPUs (AMD EPYC).", "r²SCAN+rVV10 relaxation, with the learned potential PET-MAD choosing the steps, 7 runs (98 to 100 atoms): 991 to 5,509 s each on 32 vCPUs (AMD EPYC, AMD EPYC 9755, Intel Xeon, Intel Xeon 6975P-C).", "r²SCAN+rVV10 single point, with a search for lower electronic states, 10 runs (98 to 100 atoms): 1,539 to 4,638 s each on 32 vCPUs (AMD EPYC, AMD EPYC 9755, Intel Xeon 6975P-C).", "relaxations with the learned potential PET-MAD and D3(BJ) (98 atoms): 221 s on 8 vCPUs (AMD EPYC).", "search for the step's paths with the learned potential PET-MAD and D3(BJ), 2 runs (100 atoms): 1,182 to 5,352 s each on 16 vCPUs (AMD EPYC, Intel Xeon).", "starts for a second search with the learned potential PET-MAD and D3(BJ), 2 runs (100 atoms): 225 to 284 s each on 8 vCPUs (AMD EPYC).", "searches for saddles and their ends with a learned potential, and not DFT, 2 runs (100 atoms): 41 to 83 s each on one shared H100.", "rev-vdW-DF2 single point of a molecule in the DFT code, with a search for lower electronic states (2 atoms): 11 s on 8 vCPUs (AMD EPYC).", "RPBE single point of a molecule in the DFT code, with a search for lower electronic states (2 atoms): 6 s on 8 vCPUs (AMD EPYC).", "rev-vdW-DF2 single point, with a search for lower electronic states, 3 runs (98 to 100 atoms): 524 to 728 s each on 32 vCPUs (AMD EPYC, Intel Xeon, Intel Xeon 6975P-C).", "RPBE single point, with a search for lower electronic states, 3 runs (98 to 100 atoms): 920 to 1,502 s each on 32 vCPUs (AMD EPYC, AMD EPYC 9755).", "r²SCAN+rVV10 force constants by finite differences in the DFT code, 6 runs (98 to 100 atoms): 4,002 to 12,679 s each on 32 vCPUs (AMD EPYC, AMD EPYC 9755, Intel Xeon 6975P-C).", "r²SCAN+rVV10 force constants by finite differences in the DFT code (2 atoms): 19 s on 8 vCPUs (AMD EPYC).", "r²SCAN+rVV10 search for saddles and their ends in the DFT code, with the learned potential PET-MAD choosing the steps (100 atoms): 20,915 s on 32 vCPUs (Intel Xeon 6975P-C).", "rev-vdW-DF2 single points on 3 structures in the DFT code, with a search for lower electronic states (100 atoms): 2,146 s on 32 vCPUs (AMD EPYC 9755).", "RPBE single points on 3 structures in the DFT code, with a search for lower electronic states (100 atoms): 3,471 s on 32 vCPUs (Intel Xeon 6975P-C)."]}